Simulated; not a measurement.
{"formula": "Li(N2H4)2(BH4)", "space_group": "Pca2_1", "property": "orbital make-up of the electronic states", "method": {"name": "r²SCAN+rVV10, with Löwdin's projections of the states", "program": "our DFT code", "known_error": "In our tests on 61 crystals, our DFT code and VASP agreed within 0.05 eV on a centre and 1 point on a share nine times in ten, but another choice of orbitals often changes a share by 10 to 60% of itself, and typically moves a centre by 0.1 eV, or by 0.3 for an early metal's d and 0.7 for a metal's p."}, "notes": ["Our DFT code projects the states on free atoms' orbitals, made orthogonal by Löwdin's method, and our own script averages over energy, so counts and shares are approximate.", "A shell's centre is the mean energy of the middle 80% of its filled states, over all its element's atoms, and its marks are the means around their 10% and 90% points. Its count includes its share of the bonds, so a formally empty shell has one too.", "What a shell has below the lowest energy that is counted, as in the 2s bands of N, O and F, is left out, so its count can be short.", "Energies are from the valence-band top, and states are counted down to −12 eV. A shell may have gaps between its marks, so its centre is a mean and needn't be a level. Weight in a distant band can pull a mark far out, and the centre too.", "The shares of the highest filled and the lowest empty state are means over any states that are degenerate with them. Those within 0.3 eV can differ, since a flatter band nearby can outweigh that state.", "The remaining notes are on the crystal's structure and ground state.", "The gap in r²SCAN+rVV10 is typically 20 to 30% too narrow, by our tests."], "caution": "Some of these results are doubtful; see the notes after them.", "structure": {"cell": {"a": 11.739, "b": 6.373, "c": 7.378}, "sites": [["Li", "4a", 0.2195, 0.0132, -0.0321], ["B", "4a", -0.0037, 0.3158, 0.2806], ["N", "4a", 0.1359, 0.1695, 0.7604], ["N", "4a", 0.1485, 0.8633, 0.3366], ["N", "4a", 0.2109, 0.2483, 0.6208], ["N", "4a", 0.1828, 0.7909, 0.1598], ["H", "4a", -0.0181, 0.785, 0.6426], ["H", "4a", 0.0011, 0.7989, 0.9135], ["H", "4a", 0.0843, 0.0616, 0.7], ["H", "4a", 0.091, 0.9814, 0.3177], ["H", "4a", 0.0994, 0.6073, 0.7687], ["H", "4a", 0.0674, 0.4554, 0.2995], ["H", "4a", 0.0846, 0.2889, 0.8038], ["H", "4a", 0.107, 0.7469, 0.4051], ["H", "4a", 0.168, 0.3559, 0.5443], ["H", "4a", 0.1246, 0.6872, 0.1096], ["H", "4a", 0.2427, 0.7117, 0.6778], ["H", "4a", 0.2233, 0.3227, 0.1836]], "relaxed_in": "r²SCAN+rVV10", "starting_structure": "a measured one from the Crystallography Open Database"}, "values": {"filled_shells": {"B 2p": {"electrons_per_atom": 2.8, "centre_eV": -0.84, "lower_mark_eV": -1.4, "upper_mark_eV": -0.3}, "N 2p": {"electrons_per_atom": 3.9, "centre_eV": -3.92, "lower_mark_eV": -6.9, "upper_mark_eV": -0.3}, "H 1s": {"electrons_per_atom": 0.6, "centre_eV": -3.68, "lower_mark_eV": -7.0, "upper_mark_eV": -0.5}}, "shares_within_0.3_eV_of_the_valence_band_top_percent": {"N 2p": 60, "H 1s": 19, "B 2p": 14, "the rest": 7}, "shares_within_0.3_eV_of_the_conduction_band_bottom_percent": {"H 1s": 34, "N 2p": 12, "B 2p": 3, "the rest": 51}, "shares_of_the_highest_filled_state_percent": {"N 2p": 56, "H 1s": 21, "B 2p": 17, "the rest": 5}, "shares_of_the_lowest_empty_state_percent": {"H 1s": 31, "N 2p": 9, "B 2p": 1, "the rest": 58}}, "ground_state": {"method": "r²SCAN+rVV10", "program": "our DFT code", "energy_above_hull_meV_per_atom": 223, "magnetic_order": "none"}, "notes_on_the_results": {"notes": ["The rest of the states lies in shells that aren't named, such as most elements' outer s, or in no orbital, as between the atoms. At the conduction-band bottom it is so large that the named shells are a poor description. Most metals' empty p shells aren't projected on, so their neighbours' counts and shares take in part of that weight.", "The remaining notes are on the crystal's structure and ground state.", "The crystal's relaxation moved far from the starting structure.", "Its volume ends 8% smaller than in the measured structure from which it began. The calculation leaves out thermal and zero-point expansion."]}, "run_times": {"this_property": ["Our DFT code, r²SCAN+rVV10 single point with density of states (72 atoms, 48 k-points, 360-point k-mesh for the density of states): 1.8 min on 16 vCPUs (AMD EPYC)."]}}